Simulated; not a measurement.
{"formula": "Rb2HgPb", "space_group": "Cmcm", "property": "effective masses", "method": {"name": "r²SCAN without spin–orbit coupling or phonons, as the bare bands' conductivity masses, averaged over each edge's carriers at 300 K", "program": "The DFT code and BoltzTraP2 26.3.1", "known_error": "In our tests against HSE06 with spin–orbit coupling, r²SCAN's mean masses were 8% off for the electrons of 12 semiconductors and 13% off for the holes of nine, which were mostly too light."}, "notes": ["A carrier's mass is the harmonic mean over directions.", "The distance to the next band is the least at one k-point, among the states within 0.1 eV of the edge.", "Spin–orbit coupling on its heavy atoms can change the masses markedly.", "Coordinates of k are in the reciprocal axes of the conventional cell.", "The remaining notes are on the crystal's structure and ground state.", "Without spin–orbit coupling, the gap in r²SCAN of a compound of Pb, Bi or Po can be far wider than the real one, as it is in PbTe and Bi₂Te₃."], "values": {"electron_mass_mₑ": 0.63, "electron_masses_by_direction_mₑ": {"along a": 0.42, "along c": 0.78, "along b": 0.9}, "electron_density_of_states_mass_mₑ": 0.77, "effective_density_of_conduction_states_at_300_K_per_cm3": 1.7e+19, "conduction_bottom_at": "Γ", "distance_to_the_next_conduction_band_eV": 0.23, "hole_mass_mₑ": 0.95, "hole_masses_by_direction_mₑ": {"along a": 0.55, "along c": 1.0, "along b": 2.8}, "hole_density_of_states_mass_mₑ": 1.2, "effective_density_of_valence_states_at_300_K_per_cm3": 3.4e+19, "valence_top_at": "zone-boundary point k = (1, 0, 0)", "distance_to_the_next_valence_band_eV": 0.43}, "structure": {"cell": {"a": 11.489, "b": 8.51, "c": 7.037}, "sites": [["Rb", "8g", 0.1697, 0.3381, 0.25], ["Hg", "4a", 0, 0, 0], ["Pb", "4c", 0, 0.7344, 0.25]], "relaxed_in": "r²SCAN", "starting_structure": "a calculated one from the Alexandria database"}, "ground_state": {"method": "r²SCAN", "program": "dft", "energy_above_hull_meV_per_atom": 6, "magnetic_order": "none"}, "run_times": {"this_property": ["r²SCAN single point with band energies (8 atoms, 72 k-points, bands at 32 k-points): 19 s on 4 vCPUs (Intel Xeon).", "r²SCAN single point with band energies, 5 runs (8 atoms, 72 k-points): from 6 s (bands at 114 k-points) to 16 s (bands at 320 k-points) on 16 vCPUs (Intel Xeon), summing to 62 s.", "BoltzTraP2, band interpolation and Boltzmann transport (8 atoms, 6 bands, 565 irreducible k-points): 10 s on 4 vCPUs (AMD EPYC).", "Together these used 18 vCPU-minutes."]}}